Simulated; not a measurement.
{"step": "Al(CH3CH(CH2)CH3)3Cl* → Al(CH3CH(CH2)CH3)2Cl* + CH3CH(CH2)CH3*", "abbreviations": {"CH3CH(CH2)CH3": "isobutyl, C4H9"}, "face": "CoAl(110)", "about": "Part of a network of reactions for the thermal atomic layer deposition of CoAl on itself. The slab was cut from the crystal at rev-vdW-DF2's lattice (a = 2.839 Å), and is 6.2 Å thick, with its lowest 50% of atoms held and Al and Co outermost. It's the face that NiAl and RhAl have lowest in rev-vdW-DF2, and its surface energy is 5% above that of CoAl's own lowest, (210), at the middle of the film's range of chemical potentials. In rev-vdW-DF2's tests of this slab with Cl, CO and an adatom, a finer k-mesh than the energies' moved an energy of adsorption by up to 0.02 eV (0.8%), a wider cell (where the site was the same) by 0.006 eV (0.3%), and more held layers by 0.04 eV (1.9%), where the percentages are of those energies' mean size. The clean slab has no moment in rev-vdW-DF2, but r²SCAN+rVV10 has a magnetic state that is 41 meV an atom lower, which isn't used.", "method": "Plane-wave PAW DFT in our DFT code. rev-vdW-DF2 made the structures and vibrations, from starts that learned potentials proposed, and r²SCAN+rVV10, optB88-vdW and RPBE are single points on those structures. optB88-vdW is close kin to rev-vdW-DF2, so their agreement shows little, and RPBE has no dispersion, so it binds large fragments too weakly. A star marks what is adsorbed. Each fragment is alone in its cell on a clean face, where a film that grows is crowded and rough. Energies are electronic, with no zero-point energy unless they say so. The slab is Al56Co56, with its lowest 56 atoms held, in a cell of 1.60 nm² by 27.5 Å, with a dipole correction. Its k-mesh is 2×2 shifted for structures and 2×2 shifted for energies, which are extrapolated from a Gaussian smearing of 0.2 eV. Each energy had a search for lower electronic states. rev-vdW-DF2's also tested for a magnet, and the other methods have spin only where it found one. Wavenumbers are with the slab held still, so by the reduced mass the stretch of a bond to one of its atoms is too low, by up to about half where that atom is much the lighter. Reactants and products are each at their lowest found, and apart, from runs that aren't among those timed here. Atoms count as bonded within 1.22 times the sum of their covalent radii plus 0.1 Å, and hollows of different stacking aren't told apart.", "search": "The learned potential PET-MAD began 18 scans and 40 guesses with the bonds half made, and refined the lowest, which it also tried at 24 other places. Another learned potential climbed from 32 copies of the lowest tops. DFT tried 3 of the lowest paths, and a lower one may exist. Moves between sites and conformers are taken to be faster than the step. One calculator jumped between all these structures, which is the likely cause of any warning on its trajectory's energy.", "known_errors": ["Against 15 barriers of small molecules on Ru, Rh, Ir and NiAl, derived from measurements (three are those of functionals that match molecular beams, one of them RPBE), the mean absolute error was 0.41 eV (46% of the mean size) in rev-vdW-DF2, 0.50 (55%) in r²SCAN+rVV10, 0.35 (39%) in optB88-vdW and 0.16 (18%) in RPBE. On average rev-vdW-DF2 put the 7 from the gas 0.56 eV (77%) too low, the 5 splittings on the surface 0.29 eV (31%) too low and the 3 recombinations 0.28 eV (22%) too high. In rev-vdW-DF2, 29 differences between them of over 0.2 eV (0.87 on average) were 58% off, and 86% had the right sign. So rev-vdW-DF2 missed our pass mark (0.2 eV and 25%, with differences under 50% off and 85% right in sign). RPBE met it. Trends between faces are barely tested. No measured case had a halogen, a precursor or a large ligand, or was on Mo or a silicide.", "In all 26 whole reactions that were checked against tabulated enthalpies (of metal halides, carbonyls and RuO₄), all four methods put the way from the gaseous precursor to the film too far uphill, by a mean 1.6 to 1.9 eV a molecule (47% to 57% of the mean size). Their spread doesn't show this error, and how it's shared among the steps is unknown.", "A random 162 steps were searched again on PET-MAD alone, about three times as hard and from another seed. In rev-vdW-DF2 its top was over 0.1 eV lower (about 14% of a typical barrier) in 24, and that much higher in 11. Only 10 of the lower ones were converged saddles that lead to the products, and those were at most 0.5 eV lower.", "As a test of the program alone, VASP made r²SCAN+rVV10 single points on the same structures for 1099 steps of smaller fragments without spin. Its barriers differed from our DFT code's by a mean 0.004 eV (0.6% of their mean size), and by at most 0.03."], "outcome": "The top is a saddle that was converged on DFT's forces, with a negative curvature along its mode. DFT relaxations from its two sides gave the structures before and after it. Those could stop at 0.05 eV/Å, so either may be a shelf and no true minimum.", "reaction_energy_eV": {"rev-vdW-DF2": -1.08, "r²SCAN+rVV10": -1.22, "optB88-vdW": -0.83, "RPBE": -0.99, "range": "0.39 eV, 38% of their mean size (0.39 eV without RPBE)", "signs": "agree"}, "in_rev-vdW-DF2": {"apart": {"Al(CH3CH(CH2)CH3)3Cl*": "H to 1 Co; Cl to 1 Co", "Al(CH3CH(CH2)CH3)2Cl*": "Al to 1 Al and 2 Co; Cl to 1 Co", "CH3CH(CH2)CH3*": "C to 1 Al and 2 Co"}, "along_the_path": {"before": {"eV_against_the_top_on_the_structures_mesh": -0.22, "parting_Al1–C28_Å": 2.55, "bonded": "C to 1 Co; Cl to 1 Co"}, "top": {"eV_against_the_top_on_the_structures_mesh": 0.0, "parting_Al1–C28_Å": 3.44, "bonded": "C to 1 Al and 1 Co; H to 1 Co; Cl to 1 Co"}, "after": {"eV_against_the_top_on_the_structures_mesh": -0.86, "parting_Al1–C28_Å": 3.4, "bonded": "Al to 2 Al and 2 Co; C to 1 Al and 2 Co; H to 1 Co (×2); C to 1 Co; Cl to 1 Al and 2 Co"}}, "at_the_top": {"bonds_to_the_slab_Å": {"C28–Co(s)": [2.14], "C28–Al(s)": [2.23], "H32–Co(s)": [1.76], "Cl41–Co(s)": [2.41]}, "own_bonds_Å": {"Al1–C2": 1.97, "C2–C5": 1.55, "C5–C7": 1.53, "C5–C11": 1.53, "Al1–C15": 1.97, "C15–C18": 1.54, "C18–C20": 1.53, "C18–C24": 1.53, "C28–H30": 1.14, "C28–C31": 1.54, "C31–H32": 1.16, "C31–C33": 1.53, "C31–C37": 1.53, "Al1–Cl41": 2.21}, "bader_charge_e": -0.63, "bader_charges_e": {"Al1": 2.19, "C2": -0.72, "C5": 0.09, "C7": 0.01, "C11": 0.02, "C15": -0.69, "C18": 0.09, "C20": 0.01, "C24": 0.02, "C28": -0.54, "C31": 0.04, "C33": 0.01, "C37": 0.01, "Cl41": -0.79}, "work_function_eV": {"clean": 5.01, "with_it": 3.97}, "d_band_centre_of_the_bonded_atoms_when_clean_eV": -0.72, "largest_move_of_a_slab_atom_Å": 0.18, "structure_Å": "Al1 0.00 0.00 3.57; C2 -1.42 1.36 3.63; H3 -2.29 0.87 4.09; H4 -1.74 1.62 2.60; C5 -1.11 2.68 4.38; H6 -0.84 2.43 5.43; C7 0.05 3.45 3.75; H8 0.99 2.88 3.77; H9 0.22 4.40 4.27; H10 -0.17 3.69 2.70; C11 -2.37 3.56 4.43; H12 -2.19 4.48 5.00; H13 -3.22 3.02 4.89; H14 -2.67 3.84 3.40; C15 0.39 -1.53 4.75; H16 -0.46 -2.23 4.80; H17 1.23 -2.08 4.29; C18 0.77 -1.07 6.18; H19 1.19 -1.94 6.72; C20 1.85 0.01 6.14; H21 2.74 -0.31 5.57; H22 2.18 0.30 7.15; H23 1.47 0.94 5.65; C24 -0.46 -0.58 6.95; H25 -0.91 0.29 6.46; H26 -0.19 -0.28 7.97; H27 -1.23 -1.37 7.01; C28 -1.39 -2.54 1.72; H29 -0.56 -3.05 2.26; H30 -1.17 -1.43 1.82; C31 -2.73 -2.90 2.38; H32 -3.57 -3.16 1.61; C33 -2.62 -4.17 3.22; H34 -1.96 -3.99 4.08; H35 -2.19 -5.00 2.64; H36 -3.60 -4.48 3.60; C37 -3.34 -1.76 3.20; H38 -2.73 -1.58 4.10; H39 -4.36 -2.01 3.52; H40 -3.40 -0.82 2.63; Cl41 1.77 0.42 2.31; Al(s) -0.87 -3.87 0.00; Co(s) -1.06 -1.41 -0.07; Co(s) -3.27 -2.98 -0.11; Co(s) 1.40 0.29 -0.06"}}, "notes": ["Whatever has over nine atoms other than H is in a wider cell than the rest. Each energy is taken against its own cell's clean slab."], "run_times": ["a search for a fragment's poses with the learned potential PET-MAD (153 atoms): 2,354 s on 16 vCPUs (Intel Xeon).", "a search for a step's saddles with the learned potential PET-MAD (153 atoms): 3,249 s on 16 vCPUs (Intel Xeon).", "rev-vdW-DF2 search for a saddle and its ends in our DFT code, with the learned potential PET-MAD choosing the steps, 3 runs (153 atoms): 580 to 5,736 s each on 16 vCPUs (AMD EPYC, Intel Xeon).", "rev-vdW-DF2 relaxation of a slab in our DFT code (112 atoms): 90 s on 16 vCPUs (AMD EPYC).", "rev-vdW-DF2 single point on a slab in our DFT code, with a search for lower electronic states, 3 runs (112 to 153 atoms): 52 to 2,993 s each on 16 vCPUs (AMD EPYC).", "r²SCAN+rVV10 single point on a slab in our DFT code, with a search for lower electronic states, 2 runs (112 to 153 atoms): 202 to 224 s each on 16 vCPUs (AMD EPYC).", "optB88-vdW single point on a slab in our DFT code, with a search for lower electronic states, 2 runs (112 to 153 atoms): 51 to 89 s each on 16 vCPUs (AMD EPYC).", "RPBE single point on a slab in our DFT code, with a search for lower electronic states, 2 runs (112 to 153 atoms): 48 to 67 s each on 16 vCPUs (AMD EPYC, Intel Xeon).", "searches for saddles and their ends with a learned potential, and not DFT (153 atoms): 10 s on one shared H100.", "rev-vdW-DF2 relaxation of a held top in our DFT code, with the learned potential PET-MAD choosing the steps (153 atoms): 160 s on 16 vCPUs (Intel Xeon).", "rev-vdW-DF2 force constants of an adsorbate by finite differences in our DFT code, 7 runs (153 atoms): 870 to 4,049 s each on 16 vCPUs (AMD EPYC, Intel Xeon)."]}